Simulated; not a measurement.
{"formula": "SrMgRu2O8", "space_group": "P-3m1", "property": "refractive index and optical absorption", "method": {"name": "r²SCAN by independent particles, moved to HSE06's gap, without excitons, local fields, phonons or spin–orbit coupling", "program": "dft", "known_error": "We have no test on magnets, and in our tests on 54 other crystals with direct gaps over 1.2 eV, it missed the refractive index measured below the gap by 3% on average."}, "notes": ["The onsets share the error of HSE06's gap. In our one test on a magnet of a 4d or 5d metal HSE06's gap was about 2 eV wider than the measured one, and in 44 magnetic insulators of 3d metals it missed by 0.7 eV on average.", "The remaining notes are on the crystal's structure and ground state.", "r²SCAN can choose the wrong magnetic order, or give one to a crystal that really has none."], "caution": "Some of these results are doubtful; see the notes after them.", "structure": {"cell": {"a": 5.657, "c": 6.851}, "sites": [["Sr", "1a", 0, 0, 0], ["Mg", "1b", 0, 0, 0.5], ["Ru", "2d", "1/3", "2/3", 0.2375], ["O", "2d", "1/3", "2/3", 0.9815], ["O", "6i", 0.1587, 0.8413, 0.3034]], "relaxed_in": "r²SCAN", "starting_structure": "a calculated one from the Alexandria database"}, "values": {"refractive_index_at_long_wavelengths": 2.04, "electronic_permittivity": 4.15, "refractive_index_at_589_nm": 2.18, "refractive_index_at_589_nm_by_polarisation": {"across c": 2.22, "along c": 2.1}, "birefringence_at_long_wavelengths": 0.082, "birefringence_at_589_nm": 0.149, "abbe_number": null, "onset_of_direct_absorption_at_1_per_μm_eV": 2.54, "onset_above_band_gap_eV": 0.12, "onset_of_direct_absorption_at_10_per_μm_eV": 2.76, "direct_absorption_at_589_nm_per_μm": 0, "efficiency_of_an_ideal_solar_cell_0.5_μm_thick_by_direct_absorption_percent": 11.1}, "ground_state": {"method": "r²SCAN", "program": "dft", "energy_above_hull_meV_per_atom": 129, "magnetic_order": "antiferromagnetic"}, "notes_on_the_results": {"notes": ["Every transition is moved up by 1.31 eV, which makes the least direct gap 2.53 eV, as in HSE06. The band gap in HSE06 is 2.42 eV, and without phonons nothing is absorbed between the two.", "The transition across r²SCAN's least direct gap is weak: its Kane energy 2|p|²/m is 0.02 eV, as a mean over polarisations (0.03 across c and 0.00 along c). That is summed over the 2 transitions within about 0.03 eV of the lowest. The first transition at that point whose mean Kane energy is 1 eV or more lies 2.38 eV higher.", "The polarisations' onsets lie close together: their spread, from where one reaches 1 per μm to where all do, is 0.06 eV.", "Up to 10 eV, the mean ε₂, smoothed by 0.1 eV, has 5 peaks, of which the lowest in energy and the most prominent are 2.6 at 2.8 eV, 6.1 at 4.9 eV, 6.7 at 6.5 eV and 4.8 at 8.8 eV.", "The mean index rises by 0.3399 from 656 to 486 nm, for an Abbe number of 3.5, which doesn't count, since the crystal absorbs at or near those wavelengths.", "Sunlight (AM1.5G) offers 7.2 mA/cm² above the band gap of 2.42 eV, of which a film 500 nm thick on a mirror, with no reflection at its front, absorbs 5.7 by direct transitions. With only the radiative loss of a perfect absorber with that gap, a film's efficiency would be 11.1%. That is as uncertain as the absorption near the edge.", "The shift exceeds the gap that it corrects, so the strength of the absorption near the edge is uncertain. Where that absorption is strong, the index is uncertain too, even at long wavelengths. In a magnet one shift for all transitions is crude, and those within an ion's own shell, which colour many such crystals, are missing.", "The order of its spins splits polarisations that the given structure makes alike, so the spread of the onsets is unsure, and the birefringence may owe something to that order.", "The remaining notes are on the crystal's structure and ground state.", "Without a U, the gap in r²SCAN of a compound with moments on an open d shell can be several times too narrow.", "The ground state leaves out spin–orbit coupling, which is strong on Ru, and can change or remove the moments, and with them the order and any gap."]}, "run_times": {"this_property": ["HSE06 single point with band energies (24 atoms, 30 k-points, bands at 7 k-points, spin-polarised): 94 s on 16 vCPUs (AMD EPYC).", "r²SCAN single point with independent-particle optics (24 atoms, 144 k-points, 209 bands, k·p interpolation between the k-points, spin-polarised): 94 s on 16 vCPUs (AMD EPYC).", "r²SCAN single point with independent-particle optics (24 atoms, 144 k-points, 1 k-point for the optics, 62 empty bands, spin-polarised): 27 s on 16 vCPUs (AMD EPYC).", "Together these used 57 vCPU-minutes."]}}